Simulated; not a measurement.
{"formula": "Y2MgCo2", "space_group": "P4/mbm", "property": "electric field gradients and quadrupole couplings", "method": {"name": "r²SCAN", "program": "dft", "known_error": "In our tests on 74 crystals, none a known magnet or with a U, 83 quadrupole couplings lay typically 10% from the measured ones, but small ones can be far off, and in four salts with nearly degenerate d orbitals Fe's Mössbauer splittings were mostly 1.6 to 3 times too large."}, "notes": ["The gradients are for atoms at rest. Vzz is the tensor's principal value of largest size. A coupling is the size of eQVzz/h, for the isotope's tabulated quadrupole moment Q (Stone, IAEA, INDC(NDS)-0833, 2021).", "The gradients are those of the magnetic state, whose order, uneven filling of the orbitals or slight distortion can give a site a gradient or an asymmetry that the structure's symmetry forbids. Where it makes a site's atoms differ, the largest is given. An NQR line leaves out the hyperfine field of that order, which would split it.", "The remaining notes are on the crystal's structure and ground state.", "r²SCAN puts the magnetic metals Cr, Fe and Co too low in energy beside many of their compounds, so one that has been made can seem unstable, most of all where that element is among its competing phases.", "r²SCAN can give a metal moments that are too large, or that the real one lacks, and can choose the wrong order."], "caution": "Some of these results are doubtful; see the notes after them.", "structure": {"cell": {"a": 7.502, "c": 3.725}, "sites": [["Y", "4g", 0.1802, 0.6802, 0], ["Mg", "2b", 0, 0, 0.5], ["Co", "4h", 0.3933, 0.8933, 0.5]], "relaxed_in": "r²SCAN", "starting_structure": "a calculated one from the Alexandria database"}, "values": {"sites": {"Y": {"Vzz_1e21_V_per_m2": 6.2, "asymmetry": 0.11}, "Mg": {"Vzz_1e21_V_per_m2": 1.13, "asymmetry": 0.0, "isotope": "25Mg", "quadrupole_coupling_size_MHz": 5.44, "highest_NQR_line_MHz": 1.63}, "Co": {"Vzz_1e21_V_per_m2": 3.99, "asymmetry": 0.16, "Vzz_axis": "along c", "isotope": "59Co", "quadrupole_coupling_size_MHz": 40.5, "highest_NQR_line_MHz": 8.67}}}, "ground_state": {"method": "r²SCAN", "program": "dft", "energy_above_hull_meV_per_atom": 75, "magnetic_order": "antiferromagnetic"}, "notes_on_the_results": {"notes": ["By Löwdin's projections, Co's d orbitals hold 7.88 electrons, and dxy + dx²−y² − (dxz + dyz)/2 − dz² is +0.08, with z along the axis of Vzz. These counts move charge from anions to cations, so they compare only between sites with like neighbours, and to about 0.03 electron. A positive imbalance makes Vzz more positive, but uneven p orbitals, which aren't counted, often outweigh it.", "At Y and Mg, a coarser mesh of k-points may change the gradient by up to a quarter, or by 0.04 × 10²¹ V/m² where it is small.", "The remaining notes are on the crystal's structure and ground state.", "Another structure of this formula, one built by analogy with a form of Y₂Co₂Cd, in space group Cmmm, lies 70 meV per atom below the crystal."]}, "run_times": {"this_property": ["r²SCAN single point with electric field gradients, 2 runs (10 atoms, spin-polarised): 80 s (882 k-points) and 2.0 min (1,944 k-points) on 16 vCPUs (Intel Xeon).", "r²SCAN single point (10 atoms, 448 k-points, spin-polarised): 43 s on 16 vCPUs (Intel Xeon).", "Together these used 66 vCPU-minutes."]}}